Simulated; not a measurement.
{"material": "P-6m2 MoP(10-11) on Cmcm TaB(001)", "family": "joints between two conductors", "design": {"substrate": "TaB", "film": "MoP", "fit": 1}, "method": "One abrupt interface between two stoichiometric slabs in vacuum, at 0 K, with the film strained to the substrate. Indices are on the axes of each space group's standard setting. Each crystal was relaxed beforehand in r²SCAN+rVV10 in VASP. The learned potential PET-MAD ranked its faces and endings, and with D3 chose the arrangement, and but for magnetic metals and some other magnets set the film's thinning and inner displacements and each slab's far face, which DFT holds as they are. r²SCAN+rVV10 in our DFT code (PAW, 480 eV, dipole correction) relaxed up to 6 Å on each side of the interface, and the same atoms of each slab alone, for up to three pairs of endings. The values are those of the pair with the highest work of separation less the cost of its two cuts, which is the potential's less what the bare slabs gain in DFT.", "check_against_measurements": {"summary": "The works were compared with published values for 30 pairs. The 6 pairs of solid elements, whose values rest on estimated surface energies, were 0.27 J/m² off (root mean square), but the 24 of a metal on a carbide, nitride or boride, mostly measured as liquid drops and then raised by 28% (the median by which the solid metals' calculated surface energies exceed their liquids' measured surface tensions), were 1.3 J/m² too high on average, and their differences hardly beat predicting none (1.15 against 1.26 J/m²). The work functions of 41 faces, nearly all of elements, were 0.31 eV off, and 0.11 eV too low on average. Works between other compounds, and the distance, are unchecked. About a fifth of the library was added after this comparison: most of its magnets, ordered alloys and semimetals, every crystal of over 24 atoms, and those with Pr, Nd or a noble gas.", "properties": {"work of separation": {"bar": "missed, with an error in a change of 1.18 J/m², against a bar of 0.45 and 1.44 for predicting no change", "least_change_taken_as_resolved": "1.45 J/m²"}, "contact potential": {"bar": "missed, with an error in a change of 0.41 eV, against a bar of 0.30 and 0.82 for predicting no change", "least_change_taken_as_resolved": "0.45 eV"}}}, "warnings": ["Nothing tests how far the two crystals would react in time, or whether this interface could be grown. Other faces, endings or oxygen contents can give very different values."], "substrate": {"formula": "TaB", "space_group": "Cmcm", "lattice_lengths_A": [3.273, 8.664, 3.15], "face": "(001)", "cells_in_the_ending": 1, "outer_planes_before_relaxing": "TaB, TaB at 1.6 Å", "on_the_relaxed_bare_face": "each element's outermost atom lies at a depth of 0.0 Å for Ta and 0.0 Å for B", "bare_work_function_eV": 3.67}, "film": {"formula": "MoP", "space_group": "P-6m2", "lattice_lengths_A": [3.229, 3.229, 3.18], "face": "(10-11)", "cells_in_the_ending": 1, "outer_planes_before_relaxing": "Mo, P at 0.4 Å, Mo at 2.1 Å, P at 2.5 Å", "on_the_relaxed_bare_face": "each element's outermost atom lies at a depth of 0.0 Å for Mo and 0.0 Å for P", "note": "The lattice lengths are the unstrained crystal's, and the bare levels the strained film's.", "bare_work_function_eV": 4.35}, "fit": "1 cell of MoP(10-11) on 1 of TaB(001), with [1-210] along [100], in 14.2 Å² and 28 atoms; the film is strained by +2.3% and +1.4% in the plane and −0.8% along its normal", "values": {"work_of_separation_J_per_m2": 5.91, "shortest_distance_across_A": 2.32, "contact_potential_eV": 0.68}, "standard_errors": {}, "definitions": {"work_of_separation_J_per_m2": "The energy to part the interface into two relaxed slabs, with the film still strained.", "shortest_distance_across_A": "The shortest distance between an atom of the substrate and one of the film.", "contact_potential_eV": "The film's work function less the substrate's, on the bare faces that join."}, "search": ["the learned potential PET-MAD, with D3's dispersion, relaxed 32 placings, and has a work of separation of 6.19 J/m² for this one", "TaB ends, before relaxing and in one cell of its face, in TaB, TaB at 1.6 Å", "MoP ends, before relaxing and in one cell of its face, in Mo, P at 0.4 Å, Mo at 2.1 Å, P at 2.5 Å"], "other_endings": [], "bonding": "shortest distance across 2.32 Å (P–B, the film's atom first); contacts within 1.17 times their covalent radii and 0.7 Å of both atoms' shortest: Mo–B 14.1 per nm² at 2.37 Å, P–Ta 14.1 per nm² at 2.59 Å, Mo–Ta 21.2 per nm² at 2.88–2.97 Å", "structure": {"cell_A": [[3.273, 0.0, 0.0], [1.636, 4.332, 0.0], [0.0, 0.0, 38.4]], "symbols": "Ta B Ta B Ta B Ta B Ta B Ta B Ta B Ta B P Mo P Mo P Mo P Mo P Mo P Mo", "substrate_atoms": 16, "positions_from_the_learned_potential_A": [[3.27, 1.2, 7.58], [3.27, 3.91, 7.63], [1.64, 3.07, 9.07], [1.64, 0.55, 9.14], [3.27, 1.26, 10.69], [3.27, 3.81, 10.7], [1.64, 3.07, 12.26], [1.64, 0.52, 12.26], [3.27, 1.26, 13.84], [3.27, 3.81, 13.84], [1.64, 3.07, 15.41], [1.64, 0.51, 15.4], [3.27, 1.25, 16.99], [3.27, 3.8, 16.99], [1.64, 3.04, 18.55], [1.64, 0.55, 18.51], [3.27, 0.01, 30.82], [1.64, 1.83, 30.33], [3.27, 2.48, 28.71], [3.27, 0.03, 28.36], [1.64, 0.64, 26.64], [3.27, 2.49, 26.28], [1.64, 3.09, 24.55], [1.64, 0.61, 24.22], [3.27, 1.24, 22.53], [1.64, 3.09, 22.12], [3.27, 3.76, 20.37], [3.27, 1.22, 20.12]], "relaxed_positions_A": [[3.27, 1.2, 7.58], [3.27, 3.91, 7.63], [1.64, 3.07, 9.07], [1.64, 0.55, 9.14], [3.27, 1.26, 10.69], [3.27, 3.81, 10.7], [1.64, 3.07, 12.26], [1.64, 0.52, 12.26], [3.28, 1.27, 13.83], [3.28, 3.82, 13.84], [1.63, 3.08, 15.42], [1.64, 0.53, 15.39], [3.28, 1.27, 16.99], [3.28, 3.81, 17.0], [1.64, 3.05, 18.55], [1.64, 0.58, 18.5], [3.28, 0.02, 30.9], [1.64, 1.84, 30.4], [3.27, 2.49, 28.79], [3.28, 0.04, 28.43], [1.64, 0.65, 26.71], [3.28, 2.5, 26.36], [1.64, 3.07, 24.63], [1.64, 0.59, 24.28], [3.28, 1.17, 22.57], [1.64, 3.03, 22.2], [3.28, 3.68, 20.46], [3.28, 1.14, 20.12]], "largest_force_eV_per_A": 0.052}, "run_times": ["structure search with the learned potential PET-MAD and D3 (28 atoms): 91 s on 16 vCPUs (Intel Xeon).", "r²SCAN+rVV10 relaxation of a slab in our DFT code, 3 runs (12 to 28 atoms): 18 to 61 s each on 16 vCPUs (AMD EPYC).", "r²SCAN+rVV10 single point of a slab in our DFT code, 3 runs (12 to 28 atoms): 7 to 42 s each on 16 vCPUs (AMD EPYC, Intel Xeon)."]}